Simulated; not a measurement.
{"formula": "BeGeN2", "space_group": "Pna2_1", "property": "point defect", "of": {"defect": "Ge on N's site", "site": ["N", "4a", 0.0892, 0.6326, 0.3856]}, "method": {"name": "HSE06 supercell at one k-point, with the atoms held where r²SCAN left them after a search in PBEsol, and corrected for its size", "program": "VASP 6.6.1, with our DFT code for the band gap and the permittivities, and pydefect 0.10.1 for the correction", "known_error": "This sort of defect wasn't checked systematically, but donors' levels deeper than 0.1 eV were 0.3 eV from measured ones on average, and anion vacancies' 0.5 eV."}, "notes": ["Only the nearest neighbours are listed, so longer bonds may be left out.", "The remaining notes are on the crystal's structure and ground state.", "The gap in r²SCAN is typically 20 to 30% too narrow, by our tests."], "caution": "Some of these results are doubtful; see the notes after them.", "structure": {"cell": {"a": 5.144, "b": 5.906, "c": 4.838}, "sites": [["Be", "4a", 0.0803, 0.1251, 0], ["Ge", "4a", 0.09, 0.6246, -0.0002], ["N", "4a", 0.0739, 0.1171, 0.366], ["N", "4a", 0.0892, 0.6326, 0.3856]], "relaxed_in": "r²SCAN", "starting_structure": "a calculated one from the Materials Project"}, "values": {"host_band_gap_eV": 5.03, "stable_charges": [3, 2, 1, 0, -1], "further_charges_may_be_stable": true, "transition_levels": [{"charges": "+3/+2", "above_valence_band_eV": 0.84, "below_conduction_band_eV": 4.19}, {"charges": "+2/+1", "above_valence_band_eV": 0.98, "below_conduction_band_eV": 4.05}, {"charges": "+1/0", "above_valence_band_eV": 1.9, "below_conduction_band_eV": 3.13}, {"charges": "0/-1", "above_valence_band_eV": 2.97, "below_conduction_band_eV": 2.06}]}, "ground_state": {"method": "r²SCAN", "program": "our DFT code", "energy_above_hull_meV_per_atom": 0, "magnetic_order": "none"}, "notes_on_the_results": {"notes": ["Charges from +3 to −1 were calculated, in a supercell of 128 atoms whose images lie 11.3 Å apart. There, at one mean-value k-point, away from Γ, VASP relaxed 14 defect structures with PBEsol, and then, with r²SCAN, the best at each charge that the defect held. A relaxation stops, often at its first step in the second functional, once it is predicted to gain under 4 meV more in the first or 8 meV in the second, and that gain is counted. One that runs out of steps may have up to 50 meV left. The size correction (after Kumagai and Oba) uses a static permittivity of 8.6 to 9.8 by axis. Of two sites it is on the one that is lowest at a charge of −1, by 0.27 eV in PBEsol. Its other charges were started only there, and on another site its levels may differ.", "VASP then ran HSE06 on five of the defect's structures and on the perfect cell, with the atoms held. Those are the states that were stable in r²SCAN or might become so, and the hybrid hasn't tested any other charge. The valence-band top is the perfect cell's highest level, moved by r²SCAN's step from its k-point to the true top, and the gap of 5.0 eV is HSE06's by our DFT code.", "As the Fermi level rises through the gap, the defect's charge seems to go from +3 to +2, then +1, then 0, then −1. (+3/+2) lies 0.84 eV above the valence-band top and 4.19 eV below the conduction-band bottom. (+2/+1) lies 0.98 eV above the valence-band top and 4.05 eV below the conduction-band bottom. (+1/0) lies 1.90 eV above the valence-band top and 3.13 eV below the conduction-band bottom. (0/−1) lies 2.97 eV above the valence-band top and 2.06 eV below the conduction-band bottom.", "Counting from the valence-band top, the study from r²SCAN's energies, in the same gap, has (+3/+2) at 0.78 eV; (+2/+1) at 1.12 eV; (+1/0) at 1.98 eV; (0/−1) at 3.08 eV.", "At a charge of −1, it has 2 Be at 2.00 Å and 2 Ge at 2.16 Å, where N had 2 Be at 1.78 Å and 2 Ge at 1.86 Å. At a charge of 0, with one unpaired electron and 47% of the atoms' spin on one Ge, it has 2 Be at 2.08 Å and 2 Ge at 2.20 Å, where N had 2 Be at 1.78 Å and 2 Ge at 1.86 Å. At a charge of +1, it has 2 Be at 2.13 to 2.21 Å and 2 Ge at 2.22 Å, where N had 2 Be at 1.78 Å and 2 Ge at 1.86 Å. At a charge of +2, with one unpaired electron and 41% of the atoms' spin on one Ge, it has 2 Be at 2.24 Å, 2 Ge at 2.24 to 2.29 Å and 1 N at 2.67 Å, where N had 2 Be at 1.78 Å and 2 Ge at 1.86 Å. At a charge of +3, it has 2 N at 2.05 to 2.34 Å, 1 Be at 2.14 Å and 2 Ge at 2.25 to 2.43 Å, where N had 2 Be at 1.78 Å and 2 Ge at 1.86 Å (of which 1 Be is now 2.54 Å away), and lies 0.6 Å off the site, and one Be atom has moved 0.9 Å away from the defect's site.", "At a charge of +1, HSE06 leaves a force of 0.7 eV/Å, net of any in the perfect cell, on an atom, so that state might gain up to some tenths of an eV by relaxing.", "The study in r²SCAN has these doubts, which the hybrid hasn't tested. A separate search, for the crystal's doping limits, found this defect lower, with a formation energy at the valence-band top of 1.37 eV at a charge of +5, 1.94 eV at +4 and 2.36 eV at +3, though perhaps on another site. So a stable charge or a level may be missing or wrong here.", "The charge +2 is stable by only 0.07 eV, which is within this method's error, so it may not be stable at all. HSE06 often makes so wide a gap too narrow, by a few tenths of an eV or, in the widest, by over 2 eV, so levels may lie further from one edge or both than is given, and one just inside the true gap may be missed."]}, "run_times": {"this_property": ["Our DFT code, r²SCAN single point (16 atoms, 72 k-points): 6 s on 4 vCPUs (AMD EPYC).", "Our DFT code, HSE06 single point (16 atoms, 36 k-points): 20 s on 16 vCPUs (AMD EPYC).", "Our DFT code, r²SCAN single point with band energies (16 atoms, 128 k-points, bands at 4 k-points): 9 s on 4 vCPUs (AMD EPYC).", "Our DFT code, r²SCAN DFPT Γ-point phonons, permittivity and Born charges with their ground state (16 atoms, 72 k-points, further k-points of its own for the field's response): 29 s on 16 vCPUs (AMD EPYC).", "pydefect, finite-size charge corrections, 19 runs: 2 to 4 s each on 4 vCPUs (AMD EPYC), summing to 54 s.", "Its runs, timed or not, include those on the perfect crystal, and the semilocal search for the defect's structures."]}}